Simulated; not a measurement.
{"film": "Ru", "face": "Ru(10-11)", "precursor": "Ru(acac)3", "co_reactants": ["HCOOH"], "abbreviations": {"Hacac": "acetylacetone (enol), C5H8O2", "acac": "acetylacetonate, C5H7O2"}, "about": "A calculated cycle of thermal atomic layer deposition (ALD), in growth on one face of the film itself, so it says nothing of nucleation on another material. Its values are calculated, and use a measurement only where they say so. The precursor and the process may never have been tried, and volatility wasn't calculated. * marks an adsorbed species, (g) a gas and (s) a solid. Formulas show which atoms are joined, and no multiple bonds.", "caveat": "In rev-vdW-DF2's tests of this slab with Cl, CO and an adatom, a finer k-mesh than the energies' moved an energy of adsorption by up to 0.02 eV (1.0%), a wider cell (where the site was the same) by 0.008 eV (0.4%), and more held layers by 0.09 eV (4.8%), where the percentages are of those energies' mean size.", "series": ["Thermal ALD on Ru(10-11) with HCOOH, in which the metal's precursor changes", "Thermal ALD on Ru(10-11) from Ru(acac)3, in which the co-reactant changes", "Thermal ALD from Ru(acac)3 and HCOOH, in which the film or its face changes"], "conditions": "Ru(acac)3 at 10 Pa for 2 s, then HCOOH at 100 Pa for 10 s, each followed by 5 s in vacuum.", "method": {"slab": "The slab was cut from the crystal at rev-vdW-DF2's lattice (a = 2.711, c = 4.276 Å), and is 6.5 Å thick, with its lowest 50% of atoms held. In rev-vdW-DF2 its surface energy is 10% above that of the lowest face that was tried, (0001).", "dft": "Plane-wave PAW DFT in our DFT code. Each adsorbed fragment and each step was calculated alone on a slab about 11 to 14 Å wide. Learned potentials proposed poses and paths, and rev-vdW-DF2 gave the structures and the adsorbates' harmonic vibrations. r²SCAN+rVV10, optB88-vdW and RPBE are single points on those. optB88-vdW is close kin to rev-vdW-DF2, so their agreement shows little. RPBE has no dispersion, and can leave a molecule unbound on those structures, which acts as a false barrier to its landing, so its kinetics means little for bulky precursors.", "network": "The steps were listed by rule: the loss of each ligand, the scissions of small fragments, chosen transfers of H and of ligands, and the ways to volatile products. A step outside that list may be faster. A metal complex or silane that any of our cycles doses is taken only in the pose in which it lands, even where a step makes it on the face. Some have a form that is lower by 0.2 to about 2 eV, so such a step can be far too slow. A larger ligand breaks down only by the one or two routes that a rough search with the learned potential PET-MAD found easiest, and takes H in one order. That choice matters: for one Ru precursor, adding other cycles' carbon fragments cut the growth 7 to 600 times, and the precursor's own deposition thousands of times.", "rates": "Harmonic transition-state theory, on the adsorbates' own modes less a saddle's lowest, with those under 50 cm⁻¹ raised to that, and ideal gases with their full entropy. There's no tunnelling, and equivalent paths count once. Diffusion and a molecule's landing in its adsorbed state are assumed to have no barrier. An atom joins or leaves a solid, with no barrier, as a bare adatom. On a flat face a lone one usually lies well above the solid, so the last ligand may leave more easily at a real step or island. A metal atom can also do so with one of the face's O, as at a kink, and in a further run with one halogen. Either can give etching, which may or may not be real. Where DFT's layers of a compound film's own elements, or of Al or Zn, gather into islands, atoms also pass straight between those and the solids, which can speed etching as well as growth, though a step's values are a lone adatom's. Other atoms first have to leave theirs.", "simulation": "Our own mean-field rate equations, with 15 sites a nm² and nothing fitted to measurements, ran from the clean face for up to 100 cycles. Residues can go on building up for thousands, so even a growth that isn't marked as still changing may later fall, or stop. By-products never return, one with a metal, Si or B but no C or H leaves no faster than its vapour pressure in that functional allows (where it isn't also a reactant, and the calculated solids and 100 Pa of O2 can make it up; RPBE's is often many powers of ten above the others', and can give false etching), and the face keeps its structure. In a cycle, residues stay on top and block the face, and a solid that their chemical potentials favour is only noted. The precursor was also run by itself, on the steps that all its cycles on this face share, and once more with its metal's carbides, nitrides, oxides and phosphides free to grow and one atomic layer of the film within reach. Any carbon of its own can also become graphite, with no barrier, in a third such run, and in no other. In those three its own O, and its N except on a nitride, are crowded as its other fragments are. No other solid has a surface of its own, so the model can miss the growth of an oxide that ends a real window. The cycles ended sooner only where they repeated exactly, or were very slow to integrate. Any others are marked as still changing if their deposit varied by over 5% plus 0.005 atoms a nm² in the last 30, unless they swing. A swing's mean can depend on the time steps. Bare foreign adatoms that are under 1e-20 a site name no solid, unless the face also holds islands of them, or bare carbon chains.", "crowding": "A fragment's binding weakens as in DFT's layers of it, or of one with the same two or more atoms other than H, and steeply beyond the densest, which a small cell can make too sharp for a large ligand. Any other, and NH3, is raised by the layer's spreading pressure times its van der Waals footprint, and if it's volatile by at most its binding. Any attraction in DFT's layers is left out, unless single atoms gather into islands. A gas with a calculated vapour pressure counts as volatile above 1e-4 Pa, a sharp switch that can itself start or stop the growth. Only this cycle's own layers lend their curves, so another cycle on this face may crowd the same fragment differently. A molecule that may lie on top of the layer takes almost no room, so one that evaporates slowly can pile up past a layer. A metal complex's saddle is raised as its reactants are, and any other by the mean of its two sides. There are no hydrogen bonds between unlike species, so NH3 and H2O are hindered too much. In 5678 of our rev-vdW-DF2 calculations of a fragment or a saddle in a layer of another, made after this rule was chosen, the mean rise was 0.52 eV, and 0.80 eV by this rule, whose mean error was 0.50 eV (77% of the rises' mean size). 40% of those layers were of O, CO, Cl or F, and 75% on pure metals. A full layer can jam, since a step's products need their whole size in it, which can give a false lack of growth. Growth can be very sensitive to those sizes: making one residue 7% smaller cut one cycle's a hundredfold, and giving fragments that differ only in H their own sizes, in place of one, moved some onsets by over 200 K, in several functionals alike. The model also assumes that H crowds only H, that bare metal atoms crowd only each other, that a co-reactant's own O, N, halogen, Si, B, Al or Zn species crowd only each other (but for O beside a halide or oxide precursor), and that all the rest crowd each other. In DFT's layers those groups do crowd each other. The assumption stands in for a real layer's defects and for reactions on top of it, so the groups' amounts can add up to more than a real face holds. One further run has a single group. Where a layer was calculated in two cells, and its lone fragment binds more strongly in the wider one than in the narrower, that gain is left out, as is any smaller repulsion."}, "checks_against_measurements": ["This model missed our pass mark against published processes (70% of each outcome right, and temperatures within 50 K, better than guessing their median and 75% in order). So did an earlier version, whose cases guided its changes. It ran at its own doses, on flat faces, and is fitted to no case, but wasn't built blind to any. Growth counted, self-limited or not, at any temperature that the paper tried, unless one foreign solid stayed favoured. The figures are rev-vdW-DF2's. Its new cases are too few for a pass. Of 6 processes that grew the metal, it grew it in 3, but all of those are just old cases with one more dose. In 6 that grew an oxide or a nitride, it grew no metal, but nothing else either. For 7 precursors, its temperatures of decomposition were a mean 219 K from the published ones (42% of the absolute temperature; +162 K with its sign), or 120 K (23%; +40 K) if their carbon can become graphite, against 85 K for guessing their median. Many of the published ones are only upper bounds, and one is disputed. On the old cases, which are no test of the changes, it grew the metal in 19 of the 24 that did (RPBE in 4, and rev-vdW-DF2 in 2 if every adsorbate crowds every other), and wrongly in 3 of the 11 that didn't. It was off by 78 K (16%; +58 K) in 18 lowest reported temperatures of growth, against 47 K for guessing, and by 267 K (50%; +255 K) in 8 of decomposition, or 126 K (24%; +37 K) with graphite, against 86 K. Temperatures outside 50 to 650 °C count as those ends, and without graphite 9 of the 15 precursors didn't decompose below 650 °C. Most of the processes that grew the metal burn the ligands of Ru, Rh or Ir, and none confirms the model's growth from a chloride, or of a silicide or an aluminide.", "The model also missed our pass mark on published processes for Co, Cu, Ni, Pt, W and four nitrides, with no silicide or aluminide among them. They were listed beforehand, but the model was then changed after runs on closely related cycles, and a few weren't calculated. In rev-vdW-DF2 it grew the metal in 13 of 15 that did (7 if every adsorbate crowds every other, and 4 in RPBE), though two of those were only a Cu precursor's own decomposition. The count stayed at 13 until more of nitrogen's steps were added, which made it 14, but that came after these results had been seen, so the gain is no test. It grew the metal in just 2 of 12 more that had been set aside as poorer tests. It grew a conducting nitride in 2 of 10 that did, and only from 450 °C. Of 28 that gave an oxide, another nitride or nothing, it wrongly grew the conductor in 11 (4 with that crowding), and nothing in 14. With O₂ or O₃ as the only co-reactant, all 12 processes of Co, Cu, Ni and W really gave oxides, but it gave the metal in 7. It was off by a mean 122 K (23% of the absolute temperature; +89 K with its sign) in 11 lowest reported temperatures of growth, most of all on the nitrides, against 79 K for guessing their median. In 11 temperatures of decomposition, many only bounds and none on Cu or Ni, it was off by 264 K (51%; +264 K), or 135 K (26%; +84 K) with graphite, against 66 K. Those figures count as 650 °C the 2 that didn't grow below that, and the 7 that didn't decompose (1 with graphite).", "Against the tabulated enthalpies of 26 whole reactions of 12 precursors (halides, carbonyls and RuO₄), for each molecule of precursor, the mean absolute error was 1.57 eV (47% of the mean size) in rev-vdW-DF2, 1.59 (47%) in r²SCAN+rVV10, 1.94 (57%) in optB88-vdW and 1.76 (52%) in RPBE. Every one was too far uphill in every method, so the methods' spread doesn't show this error. VASP repeated three of them in all but RPBE, and was a further 0.05 to 0.36 eV uphill (2% to 13% of the error). In rev-vdW-DF2, 93 differences between them of over 0.3 eV (5.1 on average) were 15% off, and 95% had the right sign. So rev-vdW-DF2 missed our pass mark (0.5 eV and 15%). For 3 that burn two precursors' ligands, the mean absolute error was 5.53 eV (8.9% of the mean size) in rev-vdW-DF2, 4.46 (7.1%) in r²SCAN+rVV10, 5.67 (9.1%) in optB88-vdW and 4.88 (7.8%) in RPBE. So rev-vdW-DF2 missed our pass mark (the same).", "Against 15 barriers of small molecules on Ru, Rh, Ir and NiAl, derived from measurements (three are those of functionals that match molecular beams, one of them RPBE), the mean absolute error was 0.41 eV (46% of the mean size) in rev-vdW-DF2, 0.50 (55%) in r²SCAN+rVV10, 0.35 (39%) in optB88-vdW and 0.16 (18%) in RPBE. On average rev-vdW-DF2 put the 7 from the gas 0.56 eV (77%) too low, the 5 splittings on the surface 0.29 eV (31%) too low and the 3 recombinations 0.28 eV (22%) too high. In rev-vdW-DF2, 29 differences between them of over 0.2 eV (0.87 on average) were 58% off, and 86% had the right sign. So rev-vdW-DF2 missed our pass mark (0.2 eV and 25%, with differences under 50% off and 85% right in sign). RPBE met it. Trends between faces are barely tested. No measured case had a halogen, a precursor or a large ligand, or was on Mo or a silicide.", "Against 9 binding energies of H, O and small molecules on Ru, Rh and Ir, derived from measurements, the mean absolute error was 0.33 eV (29% of the mean size) in rev-vdW-DF2, 0.49 (43%) in r²SCAN+rVV10, 0.33 (29%) in optB88-vdW and 0.29 (25%) in RPBE. In rev-vdW-DF2, all of them were too strong. RPBE's error is mostly that of NH₃ and two alkanes, which it binds too weakly or not at all. In rev-vdW-DF2, 7 differences between them of over 0.2 eV (0.61 on average) were 25% off, and 100% had the right sign. So rev-vdW-DF2 missed our pass mark (0.2 eV and 25%, with differences under 50% off and 85% right in sign). Trends between faces are barely tested. No measured case had a halogen, a precursor or a large ligand, or was on Mo or a compound."], "this_network": {"fragments": 65, "steps": {"with a saddle": 95, "with no saddle on their lowest proposed path": 2, "with an estimated top": 2}, "layers": 12}, "how_steps_are_given": "Each functional's list is the reaction energy and the barrier (electronic, in eV), and log10 of the rate constant per second at 200, 300 and 400 °C. All are for the bare face, and count from reactants that lie apart, so crowding changes them. A rate is the constant times each reactant's coverage, and a landing's is for one site at its dose's pressure. The bonds and the prefactor are rev-vdW-DF2's, and the prefactor goes with the electronic barrier at 300 °C. The lists of fastest steps rank only scissions, chosen transfers and desorption, and not additions or most other reverse steps, which may be faster.", "cycle": {"simulation": "rev-vdW-DF2's at 375 °C", "outcome": "self-limited growth", "its last cycle's balance for each Ru atom, to two figures, without traces but with side reactions, which an endless supply of gas can make huge": "Ru(acac)3(g) + 6.2e+06 HCOOH(g) → Ru(s) + 6.2e+06 CO2(g) + 9500 CO(g) + 6.2e+06 H2(g) + 9500 H2O(g)", "route": "One closed route along that cycle's net flows, for one unit of Ru. Others run beside it, so its net reaction needn't be the balance.", "net": {"reaction": "Ru(acac)3(g) + 9 HCOOH(g) → Ru(s) + 24 CO(g) + 39/2 H2(g)", "electronic energy, and free energy at 200, 300 and 400 °C with each gas at 1 bar, in eV": {"rev-vdW-DF2": [31.27, 3.59, -1.07, -5.76], "r²SCAN+rVV10": [34.49, 6.82, 2.16, -2.53], "optB88-vdW": [29.59, 1.92, -2.74, -7.43], "RPBE": [26.05, -1.62, -6.29, -10.97]}, "agreement": "The functionals disagree on the sign at 300 °C, where they differ by up to 8.45 eV, or 276% of its mean size.", "by_other_methods": {"about": "Enthalpy at 298 K, partly from measurement. The gases and the solid's free atoms are in each method, in Gaussians, with rev-vdW-DF2's vibrations. The atoms condense by their elements' measured enthalpies of sublimation (CRC Handbook, 2000), and a compound forms from its elements in rev-vdW-DF2. It has no spin–orbit coupling, whose lowering of a heavy atom would put deposition further downhill. No rate or simulation uses it. Against the tabulated enthalpies of 12 reductions of gaseous halides and oxides by H₂, the mean absolute error was 0.46 eV (20% of the mean size) in ωB97M-V, 0.55 (23%) in ωB97M(2) and 0.35 (15%) in CCSD(T). So ωB97M-V missed our pass mark (0.5 eV and 15%). On the 26 reactions by which the slabs' methods were checked, the mean absolute error was 0.72 eV (21% of the mean size) in ωB97M-V, 0.85 (25%) in ωB97M(2) and 0.32 (9.4%) in CCSD(T). On the 3 that burn ligands, the mean absolute error was 1.68 eV (2.7% of the mean size) in ωB97M-V, 1.68 (2.7%) in ωB97M(2) and 0.32 (2.1%) in CCSD(T) (on the 1 that gave a value). No scored case had Rh or Ir.", "enthalpy_at_25_°C_eV": {"ωB97M-V": 19.95, "ωB97M(2)": 19.39}}}, "doses": [{"dose": "Ru(acac)3", "sum": "Ru(acac)3(g) → Ru(s) + 3 CHCC* + 6 CO(g) + 9 H2(g)", "steps": [{"step": "Ru(acac)3(g) → Ru(acac)3*", "rev-vdW-DF2": [-5.55, 0.0, 3.6, 3.6, 3.5], "r²SCAN+rVV10": [-6.45, 0.0, 3.6, 3.6, 3.5], "optB88-vdW": [-5.32, 0.0, 3.6, 3.6, 3.5], "RPBE": [-0.76, 0.0, 1.8, 0.2, -0.9]}, {"step": "Ru(acac)3* → Ru(CH3C(O)CHC(CH2)O)(acac)2* + H*", "rev-vdW-DF2": [-0.68, 0.08, 12.5, 12.6, 12.6], "r²SCAN+rVV10": [-0.75, 0.09, 12.4, 12.5, 12.5], "optB88-vdW": [-0.67, 0.11, 12.2, 12.3, 12.4], "RPBE": [-0.65, 0.13, 12.0, 12.1, 12.2], "bonds_at_the_saddle": "C–H 1.44 Å", "log10_prefactor": 13.3}, {"step": "Ru(CH3C(O)CHC(CH2)O)(acac)2* → Ru(acac)2* + CH3C(O)CHC(CH2)O*", "rev-vdW-DF2": [-0.72, 1.1, 2.3, 4.3, 5.7], "r²SCAN+rVV10": [-0.7, 1.15, 1.7, 3.9, 5.4], "optB88-vdW": [-0.5, 1.1, 2.3, 4.3, 5.7], "RPBE": [-0.28, 0.94, 4.0, 5.7, 7.0], "bonds_at_the_saddle": "Ru–O 2.45 Å", "log10_prefactor": 14.0}, {"step": "Ru(acac)2* → Ru(CH3C(O)CHC(CH2)O)(acac)* + H*", "rev-vdW-DF2": [-0.72, 0.08, 12.0, 12.0, 12.0], "r²SCAN+rVV10": [-0.94, 0.0, 13.0, 13.1, 13.1], "optB88-vdW": [-0.67, 0.16, 11.2, 11.3, 11.4], "RPBE": [-0.39, 0.41, 8.5, 9.1, 9.5], "bonds_at_the_saddle": "C–H 1.41 Å", "log10_prefactor": 12.7}, {"step": "Ru(CH3C(O)CHC(CH2)O)(acac)* → Ru(acac)* + CH3C(O)CHC(CH2)O*", "rev-vdW-DF2": [-0.5, 1.49, 0.1, 2.8, 4.7], "r²SCAN+rVV10": [-0.37, 1.6, -1.1, 1.8, 3.8], "optB88-vdW": [-0.53, 1.46, 0.3, 3.0, 4.9], "RPBE": [-0.89, 1.07, 4.5, 6.4, 7.8], "bonds_at_the_saddle": "Ru–O 2.93 Å", "log10_prefactor": 15.8}, {"step": "Ru(acac)* → Ru(CH3C(O)CHC(CH2)O)* + H*", "rev-vdW-DF2": [-0.56, 0.2, 11.9, 12.1, 12.2], "r²SCAN+rVV10": [-0.67, 0.14, 12.6, 12.7, 12.7], "optB88-vdW": [-0.4, 0.34, 10.5, 10.9, 11.2], "RPBE": [-0.41, 0.31, 10.8, 11.1, 11.4], "bonds_at_the_saddle": "C–H 1.49 Å", "log10_prefactor": 13.9}, {"step": "Ru(CH3C(O)CHC(CH2)O)* → Ru* + CH3C(O)CHC(CH2)O*", "rev-vdW-DF2": [-0.29, 0.74, 5.7, 7.0, 7.9], "r²SCAN+rVV10": [-0.27, 0.74, 5.7, 7.0, 7.9], "optB88-vdW": [-0.32, 0.74, 5.8, 7.1, 8.0], "RPBE": [-0.18, 0.8, 5.1, 6.5, 7.5], "bonds_at_the_saddle": "Ru–O 2.81 Å", "log10_prefactor": 13.5}, {"step": "CH3C(O)CHC(CH2)O* → CH2C(O)CHC(CH2)O* + H*", "times": "3", "rev-vdW-DF2": [-0.51, 0.26, 11.1, 11.4, 11.6], "r²SCAN+rVV10": [-0.65, 0.2, 11.8, 12.0, 12.1], "optB88-vdW": [-0.42, 0.36, 10.1, 10.6, 10.9], "RPBE": [-0.29, 0.44, 9.2, 9.8, 10.3], "bonds_at_the_saddle": "C–H 1.43 Å", "log10_prefactor": 13.7}, {"step": "CH2C(O)CHC(CH2)O* → CH2C(O)CHC(CH)O* + H*", "times": "3", "rev-vdW-DF2": [0.13, 0.85, 5.8, 7.1, 8.1], "r²SCAN+rVV10": [0.07, 0.87, 5.7, 7.0, 8.0], "optB88-vdW": [0.28, 0.98, 4.5, 6.0, 7.1], "RPBE": [0.34, 1.03, 3.9, 5.5, 6.7], "bonds_at_the_saddle": "C–H 1.60 Å", "log10_prefactor": 14.6}, {"step": "CH2C(O)CHC(CH)O* → CH2C(O)CHC(C)O* + H*", "times": "3", "rev-vdW-DF2": [-0.41, 0.46, 9.4, 10.2, 10.7], "r²SCAN+rVV10": [-0.53, 0.46, 9.4, 10.1, 10.6], "optB88-vdW": [-0.31, 0.49, 9.1, 9.9, 10.4], "RPBE": [-0.37, 0.21, 12.1, 12.3, 12.5], "bonds_at_the_saddle": "C–H 1.53 Å", "log10_prefactor": 14.2}, {"step": "CH2C(O)CHC(C)O* → CH2C(CH)O* + CCO*", "times": "3", "rev-vdW-DF2": [0.07, 1.1, 3.1, 5.1, 6.5], "r²SCAN+rVV10": [0.18, 1.29, 1.1, 3.4, 5.1], "optB88-vdW": [-0.02, 1.06, 3.5, 5.4, 6.8], "RPBE": [-0.39, 0.83, 6.0, 7.5, 8.6], "bonds_at_the_saddle": "C–C 2.11 Å", "log10_prefactor": 14.8}, {"step": "CH2C(CH)O* → CH2C(C)O* + H*", "times": "3", "rev-vdW-DF2": [-0.49, 0.4, 10.2, 10.8, 11.2], "r²SCAN+rVV10": [-0.64, 0.34, 10.8, 11.3, 11.6], "optB88-vdW": [-0.34, 0.51, 9.0, 9.8, 10.3], "RPBE": [-0.38, 0.38, 10.4, 11.0, 11.4], "bonds_at_the_saddle": "C–H 1.48 Å", "log10_prefactor": 14.3}, {"step": "CH2C(C)O* → CCO* + CH2*", "times": "3", "rev-vdW-DF2": [-0.26, 0.67, 7.8, 9.0, 9.8], "r²SCAN+rVV10": [-0.2, 0.8, 6.5, 7.8, 8.8], "optB88-vdW": [-0.26, 0.69, 7.6, 8.8, 9.6], "RPBE": [-0.56, 0.44, 10.3, 11.0, 11.5], "bonds_at_the_saddle": "C–C 1.96 Å", "log10_prefactor": 14.9}, {"step": "CCO* → CO* + C*", "times": "6", "rev-vdW-DF2": [-0.98, 0.49, 8.1, 8.9, 9.5], "r²SCAN+rVV10": [-1.14, 0.44, 8.6, 9.3, 9.8], "optB88-vdW": [-0.84, 0.61, 6.8, 7.8, 8.6], "RPBE": [-0.78, 0.59, 7.0, 8.0, 8.7], "bonds_at_the_saddle": "C–C 1.67 Å", "log10_prefactor": 13.2}, {"step": "CO* → CO(g)", "times": "6", "rev-vdW-DF2": [2.19, 2.19, -6.9, -2.9, -0.2], "r²SCAN+rVV10": [2.37, 2.37, -8.8, -4.5, -1.5], "optB88-vdW": [2.07, 2.07, -5.6, -1.8, 0.7], "RPBE": [1.63, 1.63, -0.9, 2.0, 4.0], "log10_prefactor": 16.3}, {"step": "CH2* → CH* + H*", "times": "3", "rev-vdW-DF2": [-0.92, 0.11, 12.5, 12.6, 12.7], "r²SCAN+rVV10": [-1.02, 0.1, 12.6, 12.7, 12.8], "optB88-vdW": [-0.86, 0.16, 12.0, 12.2, 12.3], "RPBE": [-0.84, 0.17, 11.9, 12.1, 12.2], "bonds_at_the_saddle": "C–H 1.45 Å", "log10_prefactor": 13.6}, {"step": "CH* + C* → CHC*", "times": "3", "rev-vdW-DF2": [1.05, 1.58, -3.8, -0.8, 1.3], "r²SCAN+rVV10": [1.2, 1.72, -5.2, -2.0, 0.2], "optB88-vdW": [0.97, 1.55, -3.5, -0.6, 1.4], "RPBE": [0.96, 1.52, -3.1, -0.3, 1.7], "bonds_at_the_saddle": "C–C 1.92 Å", "log10_prefactor": 13.1}, {"step": "CHC* + C* → CHCC*", "times": "3", "rev-vdW-DF2": [0.85, 1.76, -5.8, -2.5, -0.2], "r²SCAN+rVV10": [0.99, 1.86, -6.8, -3.3, -0.9], "optB88-vdW": [0.73, 1.76, -5.8, -2.5, -0.2], "RPBE": [0.79, 1.75, -5.6, -2.3, -0.1], "bonds_at_the_saddle": "C–C 1.82 Å", "log10_prefactor": 13.0}, {"step": "2 H* → H2*, with no saddle by assumption", "times": "9", "note": "Many starts of H2* fell apart as they relaxed on the learned potential PET-MAD, so the simulation lets it split and rejoin with no saddle, beside any path that has one. DFT didn't test that.", "reaction_energy_eV": {"rev-vdW-DF2": 0.81, "r²SCAN+rVV10": 0.92, "optB88-vdW": 0.74, "RPBE": 0.74}}, {"step": "H2* → H2(g)", "times": "9", "rev-vdW-DF2": [0.53, 0.53, 9.0, 9.9, 10.5], "r²SCAN+rVV10": [0.68, 0.68, 7.4, 8.6, 9.4], "optB88-vdW": [0.47, 0.47, 9.6, 10.4, 10.9], "RPBE": [0.32, 0.32, 11.3, 11.8, 12.1], "log10_prefactor": 14.6}, {"step": "Ru* → Ru(s)", "reaction_energy_eV": {"rev-vdW-DF2": -0.82, "r²SCAN+rVV10": -0.86, "optB88-vdW": -0.75, "RPBE": -0.7}}]}, {"dose": "HCOOH", "sum": "9 HCOOH(g) + 3 CHCC* → 18 CO(g) + 21/2 H2(g)", "steps": [{"step": "HCOOH(g) → HCOOH*", "times": "9", "rev-vdW-DF2": [-1.08, 0.0, 5.1, 5.0, 5.0], "r²SCAN+rVV10": [-1.36, 0.0, 5.1, 5.0, 5.0], "optB88-vdW": [-1.06, 0.0, 5.1, 5.0, 5.0], "RPBE": [0.0, 0.0, -0.2, -0.1, 0.1]}, {"step": "HCOOH* → COOH* + H*", "times": "9", "rev-vdW-DF2": [-0.79, 0.09, 13.0, 13.1, 13.1], "r²SCAN+rVV10": [-0.85, 0.06, 13.0, 13.1, 13.1], "optB88-vdW": [-0.7, 0.17, 12.5, 12.7, 12.8], "RPBE": [-0.85, 0.04, 13.0, 13.1, 13.1], "bonds_at_the_saddle": "C–H 1.34 Å", "log10_prefactor": 13.9}, {"step": "CHCC* → CHC* + C*", "times": "3", "rev-vdW-DF2": [-0.85, 0.91, 3.7, 5.3, 6.5], "r²SCAN+rVV10": [-0.99, 0.87, 4.2, 5.7, 6.8], "optB88-vdW": [-0.73, 1.04, 2.4, 4.3, 5.6], "RPBE": [-0.79, 0.96, 3.2, 4.9, 6.1], "bonds_at_the_saddle": "C–C 1.82 Å", "log10_prefactor": 13.4}, {"step": "COOH* → CO* + OH*", "times": "9", "rev-vdW-DF2": [-1.0, 0.55, 8.4, 9.4, 10.2], "r²SCAN+rVV10": [-1.09, 0.59, 8.0, 9.1, 9.9], "optB88-vdW": [-0.99, 0.47, 9.3, 10.1, 10.8], "RPBE": [-0.98, 0.36, 10.5, 11.1, 11.6], "bonds_at_the_saddle": "C–O 1.68 Å", "log10_prefactor": 14.3}, {"step": "CHC* → CH* + C*", "times": "3", "rev-vdW-DF2": [-1.05, 0.52, 7.7, 8.6, 9.2], "r²SCAN+rVV10": [-1.2, 0.52, 7.7, 8.6, 9.2], "optB88-vdW": [-0.97, 0.58, 7.0, 8.1, 8.8], "RPBE": [-0.96, 0.55, 7.3, 8.3, 9.0], "bonds_at_the_saddle": "C–C 1.92 Å", "log10_prefactor": 13.2}, {"step": "OH* → H* + O*", "times": "9", "rev-vdW-DF2": [-0.59, 0.73, 6.9, 7.9, 8.7], "r²SCAN+rVV10": [-0.61, 0.83, 5.9, 7.1, 8.0], "optB88-vdW": [-0.55, 0.77, 6.4, 7.6, 8.4], "RPBE": [-0.6, 0.74, 6.8, 7.8, 8.6], "bonds_at_the_saddle": "O–H 1.35 Å", "log10_prefactor": 14.4}, {"step": "CH* + O* → HCO*", "times": "3", "rev-vdW-DF2": [1.33, 1.9, -7.3, -3.7, -1.2], "r²SCAN+rVV10": [1.44, 2.04, -8.8, -5.0, -2.3], "optB88-vdW": [1.26, 1.81, -6.4, -3.0, -0.6], "RPBE": [1.3, 1.89, -7.3, -3.7, -1.2], "bonds_at_the_saddle": "C–O 1.90 Å", "log10_prefactor": 12.9}, {"step": "HCO* → CO* + H*", "times": "3", "rev-vdW-DF2": [-0.67, 0.53, 9.0, 9.8, 10.4], "r²SCAN+rVV10": [-0.71, 0.48, 9.5, 10.3, 10.8], "optB88-vdW": [-0.6, 0.59, 8.3, 9.2, 9.9], "RPBE": [-0.81, 0.52, 9.1, 9.9, 10.5], "bonds_at_the_saddle": "C–H 1.49 Å", "log10_prefactor": 14.5}, {"step": "C* + O* → CO*", "times": "6", "rev-vdW-DF2": [0.78, 2.29, -10.9, -6.7, -3.7], "r²SCAN+rVV10": [0.95, 2.45, -12.6, -8.1, -4.9], "optB88-vdW": [0.69, 2.28, -10.8, -6.6, -3.6], "RPBE": [0.52, 2.25, -10.5, -6.4, -3.4], "bonds_at_the_saddle": "C–O 1.76 Å", "log10_prefactor": 13.4}, {"step": "CO* → CO(g)", "times": "18", "values": "as above"}, {"step": "2 H* → H2*, with no saddle by assumption", "times": "21/2", "values": "as above"}, {"step": "H2* → H2(g)", "times": "21/2", "values": "as above"}]}]}, "competing_reactions": {"fastest_steps_of_each_reactant_and_ligand": {"Ru(acac)3*": [{"step": "Ru(acac)3* → Ru(CH3C(O)CHC(CH2)O)(acac)2* + H*", "values": "as above"}, {"step": "Ru(acac)3* → Ru(acac)2* + acac*", "rev-vdW-DF2": [-0.85, 0.5, 7.7, 8.7, 9.4], "r²SCAN+rVV10": [-0.81, 0.67, 5.9, 7.3, 8.2], "optB88-vdW": [-0.61, 0.43, 8.5, 9.3, 9.9], "RPBE": [-0.41, 0.28, 10.1, 10.7, 11.1], "bonds_at_the_saddle": "Ru–O 2.78 Å", "log10_prefactor": 13.1}, {"step": "Ru(acac)3* + H* → Ru(acac)2* + Hacac*", "note": "Its top is the highest of several saddles.", "rev-vdW-DF2": [0.02, 1.47, -2.8, 0.0, 2.0], "r²SCAN+rVV10": [0.21, 1.73, -5.6, -2.3, 0.0], "optB88-vdW": [0.17, 1.42, -2.3, 0.4, 2.4], "RPBE": [0.31, 1.39, -2.0, 0.6, 2.5], "bonds_at_the_saddle": "Ru–O 2.03 Å, O–H 1.39 Å", "log10_prefactor": 12.9}, {"step": "Ru(acac)3* → Ru(acac)3(g)", "rev-vdW-DF2": [5.55, 5.55, -36.2, -25.6, -18.3], "r²SCAN+rVV10": [6.45, 6.45, -45.9, -33.6, -25.0], "optB88-vdW": [5.32, 5.32, -33.7, -23.6, -16.5], "RPBE": [0.76, 0.76, 13.0, 13.1, 13.1], "log10_prefactor": 23.1}], "HCOOH*": [{"step": "HCOOH* → COOH* + H*", "values": "as above"}, {"step": "HCOOH* → HCOO* + H*", "rev-vdW-DF2": [-1.04, 0.43, 11.5, 12.1, 12.5], "r²SCAN+rVV10": [-1.08, 0.55, 10.2, 11.0, 11.6], "optB88-vdW": [-1.08, 0.4, 11.8, 12.3, 12.7], "RPBE": [-1.32, 0.07, 13.0, 13.1, 13.1], "bonds_at_the_saddle": "O–H 1.33 Å", "log10_prefactor": 15.9}, {"step": "HCOOH* → HCO* + OH*", "rev-vdW-DF2": [-1.13, 0.24, 11.3, 11.7, 12.0], "r²SCAN+rVV10": [-1.23, 0.3, 10.6, 11.2, 11.5], "optB88-vdW": [-1.1, 0.21, 11.6, 12.0, 12.2], "RPBE": [-1.01, 0.12, 12.6, 12.8, 12.9], "bonds_at_the_saddle": "C–O 1.92 Å", "log10_prefactor": 13.8}, {"step": "HCOOH* → HCOOH(g)", "rev-vdW-DF2": [1.08, 1.08, 6.8, 8.7, 10.1], "r²SCAN+rVV10": [1.36, 1.36, 3.8, 6.3, 8.0], "optB88-vdW": [1.06, 1.06, 7.0, 8.9, 10.1], "RPBE": [0.0, 0.0, 13.0, 13.1, 13.1], "log10_prefactor": 18.2}], "acac*": [{"step": "acac* → CH3C(O)CHC(CH2)O* + H*", "rev-vdW-DF2": [-0.56, 0.14, 12.3, 12.4, 12.5], "r²SCAN+rVV10": [-0.64, 0.14, 12.3, 12.4, 12.5], "optB88-vdW": [-0.55, 0.17, 11.9, 12.1, 12.3], "RPBE": [-0.52, 0.17, 12.0, 12.2, 12.3], "bonds_at_the_saddle": "C–H 1.50 Å", "log10_prefactor": 13.7}, {"step": "acac* + HCOOH* → Hacac* + HCOO*", "rev-vdW-DF2": [-0.17, 0.43, 10.7, 11.4, 11.9], "r²SCAN+rVV10": [-0.06, 0.59, 8.9, 9.9, 10.7], "optB88-vdW": [-0.3, 0.3, 12.0, 12.5, 12.9], "RPBE": [-0.6, 0.0, 13.0, 13.1, 13.1], "bonds_at_the_saddle": "O–H 1.22 Å, O–H 1.20 Å", "log10_prefactor": 15.2}]}, "the_precursor_alone": {"about": "One dose and purge of the precursor on the clean face at 400 °C, in rev-vdW-DF2's simulation.", "gases_given_off_less_taken_up_per_nm2": {"H2(g)": 14, "CO(g)": 9.1, "Ru(acac)3(g)": -1.5, "CO2(g)": 0.1}, "left_on_each_nm2": {"CHCC*": 4.1, "C*": 0.94, "C2*": 0.34}, "one_of_its_routes": "Ru(acac)3(g) → Ru(s) + 3 CHCC* + 6 CO(g) + 9 H2(g)", "steps": [{"step": "Ru(acac)3(g) → Ru(acac)3*", "values": "as above"}, {"step": "Ru(acac)3* → Ru(CH3C(O)CHC(CH2)O)(acac)2* + H*", "values": "as above"}, {"step": "Ru(CH3C(O)CHC(CH2)O)(acac)2* → Ru(acac)2* + CH3C(O)CHC(CH2)O*", "values": "as above"}, {"step": "Ru(acac)2* → Ru(CH3C(O)CHC(CH2)O)(acac)* + H*", "values": "as above"}, {"step": "Ru(CH3C(O)CHC(CH2)O)(acac)* → Ru(acac)* + CH3C(O)CHC(CH2)O*", "values": "as above"}, {"step": "Ru(acac)* → Ru(CH3C(O)CHC(CH2)O)* + H*", "values": "as above"}, {"step": "Ru(CH3C(O)CHC(CH2)O)* → Ru* + CH3C(O)CHC(CH2)O*", "values": "as above"}, {"step": "CH3C(O)CHC(CH2)O* → CH2C(O)CHC(CH2)O* + H*", "times": "3", "values": "as above"}, {"step": "CH2C(O)CHC(CH2)O* → CH2C(O)CHC(CH)O* + H*", "times": "3", "values": "as above"}, {"step": "CH2C(O)CHC(CH)O* → CH2C(O)CHC(C)O* + H*", "times": "3", "values": "as above"}, {"step": "CH2C(O)CHC(C)O* → CH2C(CH)O* + CCO*", "times": "3", "values": "as above"}, {"step": "CH2C(CH)O* → CH2C(C)O* + H*", "times": "3", "values": "as above"}, {"step": "CH2C(C)O* → CCO* + CH2*", "times": "3", "values": "as above"}, {"step": "CCO* → CO* + C*", "times": "6", "values": "as above"}, {"step": "CO* → CO(g)", "times": "6", "values": "as above"}, {"step": "CH2* → CH* + H*", "times": "3", "values": "as above"}, {"step": "CH* + C* → CHC*", "times": "3", "values": "as above"}, {"step": "CHC* + C* → CHCC*", "times": "3", "values": "as above"}, {"step": "2 H* → H2*, with no saddle by assumption", "times": "9", "values": "as above"}, {"step": "H2* → H2(g)", "times": "9", "values": "as above"}, {"step": "Ru* → Ru(s)", "values": "as above"}]}, "by_thermodynamics": {"about": "Each reactant's most favourable overall reaction by itself or with the film, whatever its rate, among the calculated solids and this network's gases, by rev-vdW-DF2's free energy at 300 °C.", "Ru(acac)3": {"reaction": "Ru(acac)3(g) → Ru(s) + 27/4 C(s) + 3 CO2(g) + 21/4 CH4(g)", "electronic energy, and free energy at 200, 300 and 400 °C with each gas at 1 bar, in eV": {"rev-vdW-DF2": [-4.47, -9.47, -10.4, -11.32], "r²SCAN+rVV10": [-4.12, -9.11, -10.05, -10.97], "optB88-vdW": [-4.3, -9.3, -10.24, -11.15], "RPBE": [-5.27, -10.27, -11.2, -12.12]}, "agreement": "The functionals agree on the sign at 300 °C, where they differ by up to 1.15 eV, or 11% of its mean size."}, "HCOOH": {"reaction": "HCOOH(g) → 3/4 CO2(g) + 1/4 CH4(g) + 1/2 H2O(g)", "electronic energy, and free energy at 200, 300 and 400 °C with each gas at 1 bar, in eV": {"rev-vdW-DF2": [-0.48, -0.78, -0.84, -0.9], "r²SCAN+rVV10": [-0.51, -0.81, -0.87, -0.93], "optB88-vdW": [-0.5, -0.8, -0.86, -0.92], "RPBE": [-0.62, -0.92, -0.98, -1.04]}, "agreement": "The functionals agree on the sign at 300 °C, where they differ by up to 0.14 eV, or 16% of its mean size."}}, "decomposition_in_the_gas": {"method": "Single points in Gaussian bases in our DFT code, on PBE0-D3(BJ) structures, for the single steps that a search with the learned potential OrbMol-v2 found likeliest. Saddles have transition-state theory's rates, and bonds that break without one a ceiling, from rejoining at every collision. The rates are for 10 Pa of the vapour in 100 Pa of N2, and are forward ones alone, so less is lost where the products rejoin. Surfaces, chains and routes of several steps aren't counted, and can be far faster. Against 5 measured rates of silanes' and aluminium alkyls' eliminations at high pressure, the rates were off by a mean factor of 18.1 in ωB97M-V, 19.8 in PBE0-D3(BJ) and 86.0 in r²SCAN-D4. As free-energy barriers, in ωB97M-V, 8 differences between them of over 0.2 eV (0.68 on average) were 29% off, and 100% had the right sign. So ωB97M-V missed our pass mark (tenfold, with differences under 50% off and 85% right in sign). No transition metal's rate was checked, nor the slowing at low pressure. These rates aren't in the simulation.", "Ru(acac)3": {"fastest_at_400_°C": "Ru(acac)3 → Ru(CH3C(O)CHCO)(acac)2 + CH3", "log10 of a ceiling on the calculated channels' forward rate per second at 200, 300 and 400 °C": {"ωB97M-V": [-11.2, -6.0, -2.2], "PBE0-D3(BJ)": [-10.8, -5.5, -1.7], "r²SCAN-D4": [-7.6, -3.1, 0.1], "ωB97M(2)": [-9.3, -4.5, -1.1]}}, "HCOOH": {"fastest_at_400_°C": "HCOOH → H2O + CO", "log10 of the calculated channels' forward rate per second at 200, 300 and 400 °C": {"ωB97M-V": [-18.4, -13.1, -9.4], "PBE0-D3(BJ)": [-18.0, -12.8, -9.1], "r²SCAN-D4": [-16.7, -11.7, -8.2], "ωB97M(2)": [-18.3, -13.0, -9.3], "CCSD(T)": [-18.4, -13.1, -9.3]}}}}, "simulated_growth": {"about": "Simulated every 25 °C. Growth is the metal's atoms a nm² in the last cycle, and counts from 0.15. It's unlimited, as in chemical vapour deposition, if it's over 30 or if a dose of the precursor by itself still deposits over a quarter as much after 200 to 1,900 s of it, on the shared steps, which lack any traps or routes that this cycle's add. That deposit may then still be changing, by tenfold or more. What one reactant deposits otherwise is named at about that share, and etching is a net loss of the metal. Such rates assume an endless supply of gas. Self-limited growth needn't be saturated, since the cycle may clear the residues that stop a reactant by itself. A window is where growth is self-limited, the metal's share of the deposit is within 9 at.% of the film's, the precursor doesn't go on depositing with its residues, and no foreign solid is named. One is named only if it's favoured at the end of every dose (in unlimited growth, of the precursor's), among the elements and the incomplete set of compounds, nearly all binary, that were calculated. The face also has to hold over one atom a nm² of each of its foreign elements, even if only in whole ligands, so a solid may be favoured within a window too. Of several, the one that gains most for each of its atoms is named, though another may be more stable. All four functionals put every checked deposition from a halide, a carbonyl or RuO4 too far uphill, by about half of its enthalpy's mean size, so a lack of growth, or etching, may be false even where they agree.", "doubt": "As the precursor lands, a ligand already lets go of much of its hold on the metal, so its binding includes that, and its first barriers aren't those of the whole molecule. Whether a search finds such a form is partly chance, and can make similar precursors' binding differ by over 2 eV. The precursor's carbon has no sink in the model's main runs, so any that stays shuts the face, and limits the growth by assumption. A lack of deposition by the precursor alone, or a window's upper end, is therefore no sign that it's stable. In the other limit, if its carbon can also become graphite with no barrier, which may be too easy, the precursor alone first goes on depositing at 175 °C in rev-vdW-DF2. Only bare C atoms and chains become graphite, so any other fragments can jam the face, and delay that by over 100 K. Whether rev-vdW-DF2 has a window rests on which adsorbates are assumed to crowd each other.", "rev-vdW-DF2": {"outcomes": {"50 to 250 °C": "no growth of Ru, with solid C favoured", "275 to 300 °C": "self-limited growth, with solid C favoured", "325 to 650 °C": "self-limited growth"}, "°C": [100, 150, 200, 250, 300, 350, 400], "Ru in a cycle": [0, 0, 0, 0.084, 1.4, 1.5, 1.7], "Ru from the precursor alone, with no sink for its carbon": [0, 0.0075, 0.0053, 0, 0, 0, 0], "Ru from the precursor alone, if its residues can form solids, and its carbon graphite, with no barrier": [0, 0.069, 2.0, 38, 460, 3300, 20000], "C left in broken ligands by its first dose": [8.0, 9.6, 17, 16, 15, 15, 14], "at_250_°C_where_the_cycles_give_no_growth": {"left_on_each_nm2": {"O*": 7.3, "CHCC*": 4.5, "C*": 0.52, "CCO*": 0.39}, "most_limiting_step": "CH* + O* → HCO*, in the dose and purge of HCOOH. Its barrier on the bare face is 1.90 eV. Made ten times faster both ways, it raises the growth a few cycles later from 0.084 to 0.2, the most of 36 tried that pile up no residue. Over the last 20 of 200 more cycles the mean growth is 0.2 with that haste, and 0.084 without."}}, "r²SCAN+rVV10": {"outcomes": {"50 to 275 °C": "no growth of Ru, with solid C favoured", "300 to 350 °C": "self-limited growth, with solid C favoured", "375 to 650 °C": "self-limited growth"}, "°C": [100, 150, 200, 250, 300, 350, 400], "Ru in a cycle": [0, 0, 0, 0.033, 0.21, 1.2, 1.6], "Ru from the precursor alone, with no sink for its carbon": [0, 0, 0, 0, 0, 0, 0], "Ru from the precursor alone, if its residues can form solids, and its carbon graphite, with no barrier": [0, 0.0056, 0.33, 5.3, 81, 720, 4800], "C left in broken ligands by its first dose": [6.1, 9.1, 11, 17, 14, 16, 15], "at_275_°C_where_the_cycles_give_no_growth": {"left_on_each_nm2": {"O*": 7.3, "CHCC*": 4.8, "H*": 0.42, "C*": 0.41}, "most_limiting_step": "C2* + O* → CCO*, in the dose and purge of Ru(acac)3. Its barrier on the bare face is 1.82 eV. Made ten times faster both ways, it raises the growth a few cycles later from 0.07 to 0.12, the most of 37 tried that pile up no residue. Over the last 20 of 200 more cycles the mean growth is 0.12 with that haste, and 0.07 without."}}, "optB88-vdW": {"outcomes": {"50 to 250 °C": "no growth of Ru, with solid C favoured", "275 to 300 °C": "self-limited growth, with solid C favoured", "325 to 650 °C": "self-limited growth"}, "°C": [100, 150, 200, 250, 300, 350, 400], "Ru in a cycle": [0, 0, 0, 0.043, 0.99, 1.7, 1.9], "Ru from the precursor alone, with no sink for its carbon": [0, 0, 0.0063, 0, 0, 0, 0], "Ru from the precursor alone, if its residues can form solids, and its carbon graphite, with no barrier": [0, 0.14, 2.0, 29, 380, 1600, 7700], "C left in broken ligands by its first dose": [8.0, 10, 17, 16, 16, 15, 15], "at_250_°C_where_the_cycles_give_no_growth": {"left_on_each_nm2": {"O*": 7.7, "CHCC*": 5.0, "C*": 0.23}, "most_limiting_step": "CHC* → C2* + H*, in the dose and purge of Ru(acac)3. Its barrier on the bare face is 1.51 eV. Made ten times faster both ways, it raises the growth a few cycles later from 0.043 to 0.12, the most of 36 tried that pile up no residue. Over the last 20 of 200 more cycles the mean growth is 0.12 with that haste, and 0.043 without."}}, "RPBE": {"outcomes": {"50 to 75 °C": "no growth of Ru, with solid C favoured", "100 to 400 °C": "no growth of Ru", "425 °C": "self-limited growth", "450 to 650 °C": "no growth of Ru"}, "°C": [100, 150, 200, 250, 300, 350, 400], "Ru in a cycle": [0, 0, 0, 0, 0.015, 0.085, 0.14], "Ru from the precursor alone, with no sink for its carbon": [0, 0, 0, 0, 0, 0, 0], "Ru from the precursor alone, if its residues can form solids, and its carbon graphite, with no barrier": [0, 0, 0, 0, 0, 0, 0], "C left in broken ligands by its first dose": [4.8, 2.5, 1.2, 1.2, 1.2, 1.2, 1.1], "at_400_°C_where_the_cycles_give_no_growth": {"left_on_each_nm2": {"O*": 7.9}}}, "rev-vdW-DF2, if every adsorbate crowds every other": {"50 to 250 °C": "no growth of Ru, with solid C favoured", "275 °C": "no growth of Ru", "300 to 350 °C": "self-limited growth, with solid C favoured", "375 to 650 °C": "no growth of Ru"}}, "one_simulated_cycle": {"about": "Cycle 3 of rev-vdW-DF2's simulation at 375 °C, on each nm². Only the largest amounts are given.", "doses": [{"dose": "Ru(acac)3", "gases_given_off_less_taken_up": {"H2(g)": 15, "CO(g)": 13, "Ru(acac)3(g)": -1.6, "CO2(g)": 0.0073}, "left_after_its_purge": {"CHCC*": 3.8, "C*": 1.4, "C2*": 0.14}}, {"dose": "HCOOH", "gases_given_off_less_taken_up": {"HCOOH(g)": -10000000, "H2(g)": 10000000, "CO2(g)": 10000000, "CO(g)": 16000, "H2O(g)": 16000}, "left_after_its_purge": {"O*": 3.0, "C*": 1.4}}]}, "simulated_window_up_to_400_°C": {"rev-vdW-DF2": "325 to 400 °C", "r²SCAN+rVV10": "375 to 400 °C", "optB88-vdW": "325 to 400 °C", "RPBE": "none", "agreement": "The functionals disagree on whether there is one.", "rev-vdW-DF2, if every adsorbate crowds every other": "none", "what the precursor's own deposition leaves of each window if its carbon can also become graphite with no barrier": {"rev-vdW-DF2": "none", "r²SCAN+rVV10": "none", "optB88-vdW": "none"}, "caveat": "Within rev-vdW-DF2's window, a long dose of the precursor by itself favours solid C. It might go on decomposing on that solid, which the model can't show, so a real window may end far lower.", "solids_within_a_cycle": "At 375 °C rev-vdW-DF2 favours solid C after Ru(acac)3, by 0.58 eV an atom. The model keeps such atoms on top, for another dose to remove, so a real film may be less pure, or that solid.", "self-limited growth, without the window's other conditions": {"rev-vdW-DF2": "275 to 400 °C", "r²SCAN+rVV10": "300 to 400 °C", "optB88-vdW": "275 to 400 °C", "RPBE": "none"}}}